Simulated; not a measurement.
{"material": "amorphous Si₇₁B₂₉ oxide", "nominal_atomic_percent": {"B": 10.16, "O": 64.97, "Si": 24.87}, "how_its_cells_were_made": "The learned potential PET-MAD-S 1.6 cooled 6 melts of about 99 atoms (starting temperature 4400 to 4500 K) at 120 K/ps, with its pressure corrected to DFT's, to 45% of their starting temperature, and then to 300 K in a few ps. VASP, in r²SCAN+rVV10 without spin, then relaxed each glass's atoms and volume at 0 K. Springs kept the hot anions from pairing. So fast a quench leaves more disorder than a real glass has, and the composition may really crystallise or unmix.", "caution": "Some of these results are doubtful; see the notes after them.", "cell": "Number 4 of 6. One cell's values scatter about the glass's.", "atoms_in_the_cell": {"B": 10, "O": 63, "Si": 24}, "structure": {"method": "A learned potential's quench, last relaxed in r²SCAN+rVV10 by our DFT code.", "cubic_cell_side_angstrom": 11.164, "positions_angstrom": {"B": [[3.15, 10.34, 5.6], [8.51, 1.03, 1.59], [7.99, 2.37, 3.56], [7.26, 6.24, 9.95], [3.45, 8.68, 10.54], [0.09, 6.22, 5.69], [7.77, 1.32, 5.64], [8.54, 2.14, 10.68], [10.9, 6.68, 0.82], [2.12, 2.98, 4.89]], "O": [[1.85, 5.45, 8.84], [0.1, 0.39, 4.47], [4.66, 1.36, 7.57], [2.26, 2.57, 3.6], [0.17, 1.08, 1.96], [10.7, 4.47, 9.14], [11.11, 7.11, 8.47], [0.68, 9.52, 9.26], [0.3, 7.55, 11.08], [4.55, 1.52, 2.83], [3.51, 9.04, 5.44], [7.51, 9.95, 10.73], [10.96, 0.69, 7.08], [4.83, 4.08, 2.22], [10.03, 9.51, 6.46], [4.87, 1.12, 10.13], [2.77, 9.83, 10.82], [4.05, 0.18, 5.35], [2.88, 7.7, 9.8], [5.45, 7.68, 6.64], [1.03, 6.36, 4.69], [9.09, 10.72, 8.66], [7.8, 11.07, 1.99], [7.86, 5.76, 9.0], [3.73, 6.54, 4.87], [6.4, 1.39, 5.63], [4.75, 6.62, 1.59], [10.72, 7.09, 2.12], [2.5, 4.25, 5.18], [9.46, 8.69, 3.93], [8.71, 2.05, 2.45], [0.83, 0.52, 10.7], [6.57, 8.65, 1.65], [10.51, 5.42, 0.48], [2.32, 0.02, 3.04], [5.92, 10.23, 6.78], [1.61, 2.16, 5.86], [8.39, 0.41, 6.41], [9.03, 3.4, 10.75], [6.75, 2.92, 3.45], [3.27, 2.97, 9.24], [3.35, 4.79, 0.19], [2.51, 1.83, 1.13], [0.28, 9.64, 2.57], [5.53, 3.69, 10.29], [2.66, 5.48, 2.73], [6.69, 6.76, 11.0], [8.52, 2.08, 4.79], [0.41, 3.07, 0.1], [9.18, 8.98, 1.36], [6.27, 2.12, 1.02], [0.27, 5.28, 6.68], [2.61, 0.34, 8.86], [7.22, 8.77, 8.41], [9.42, 8.46, 9.81], [4.73, 8.56, 10.99], [7.78, 8.4, 5.86], [4.31, 5.55, 9.03], [3.0, 7.2, 7.27], [1.9, 10.64, 6.06], [10.12, 6.98, 5.73], [9.01, 1.12, 0.31], [7.44, 1.89, 9.89]], "Si": [[5.28, 0.49, 6.36], [9.64, 10.92, 7.16], [1.7, 10.62, 9.88], [5.59, 2.68, 2.38], [4.04, 4.23, 9.97], [0.33, 5.55, 8.27], [0.87, 0.71, 5.87], [0.95, 1.67, 0.66], [8.29, 9.51, 9.38], [7.74, 9.67, 1.14], [6.61, 8.77, 6.91], [6.01, 2.17, 10.59], [10.48, 4.11, 10.7], [3.05, 6.51, 8.72], [2.96, 1.47, 2.65], [3.95, 7.62, 6.04], [11.0, 8.18, 9.66], [9.36, 8.38, 5.51], [5.66, 7.65, 0.75], [3.87, 5.25, 1.67], [10.22, 8.59, 2.52], [3.8, 1.45, 8.94], [0.68, 11.13, 3.02], [2.47, 5.65, 4.35]]}}, "density": {"method": "The volume that VASP's r²SCAN+rVV10 gave after the learned potential's quench.", "known_error": "It was 4% from the measured density (root mean square) in 45 oxide glasses and dense films.", "g_per_cm3": 2.14}, "thermal_conductivity": {"method": "Calculated by the harmonic theory of Allen and Feldman, in r²SCAN+rVV10 without spin, by our plane-wave PAW DFT code. That relaxed the cell's atoms again at its volume, to 0.003 eV/Å, and found its force constants by perturbation theory, at 500 eV and Γ. They were interpolated to 4×4×4 wavevectors, with the long-ranged forces of the Born charges. A mode's diffusivity sums its couplings to the others by the heat flux, and we gave that sum's delta function a Gaussian's standard deviation of 1.7 meV, which is four spacings of the lower half of the modes. The modes have Bose–Einstein statistics, and the structure is frozen at every temperature. Anharmonicity, the long free paths of sound waves, any electrons' heat and a film's interfaces are left out.", "known_error": "It usually reads low, and it failed its check on films. For about 55 bulk oxide glasses at room temperature, it gave a median 0.8 of the measured value, and 0.65 to 1.1 for eight in ten. About a quarter of those were measured as diffusivities, which we multiplied by our own heat capacities. For 19 oxide and nitride films the median was 0.8 too, but that range was 0.5 to 1.6, and it predicted the changes between one laboratory's films no better than assuming none. In–Zn and In–Ga–Zn oxides read 0.45 to 0.75, and no oxide of Hf or Zr could be checked. Other temperatures are nearly unchecked, and the cold values can be much lower still, as Si₃N₄'s was at 100 K.", "at_300_k_w_per_m_k": 0.752, "along_x_y_and_z_at_300_k_w_per_m_k": [0.744, 0.809, 0.702], "by_temperature_w_per_m_k": {"100 K": 0.377, "150 K": 0.517, "200 K": 0.618, "250 K": 0.694, "300 K": 0.752, "400 K": 0.835, "500 K": 0.89, "600 K": 0.928}}, "dielectric_response": {"method": "Perturbation theory in r²SCAN+rVV10 by our DFT code, on a shifted 2×2×2 mesh, with the ions' part from the harmonic modes at Γ. One soft mode can dominate that part in a cell.", "known_error": "These weren't themselves checked against measurements. In 356 oxide cells both constants were a median 2% above those of a method in VASP, whose static constant erred by about 25% against measured oxides. That one was 1.6 to 1.8 times too high for five of nine films with much La or Zr, and only 0.4 to 0.6 of the four highest measured constants, those of Nb₂O₅, SrTa₂O₆, LaLuO₃ and a bismuth borate.", "electronic_dielectric_constant": 2.14, "static_dielectric_constant": 3.71, "mean_born_charges_e": {"B": 2.15, "O": -1.57, "Si": 3.23}}, "notes_on_the_results": {"caution": ["In this cell, as last relaxed in r²SCAN+rVV10 by our DFT code, boron has only two neighbours within 2 Å at 1 of 10 sites. The learned potential's fast quench often leaves such atoms, which a real glass needn't have. In r²SCAN+rVV10, cells with them typically have a harmonic mode at 1,800 to 2,100 cm⁻¹, which cells without them lack."]}, "run_times": ["r²SCAN+rVV10 relaxation, perturbation theory with a field and Allen–Feldman sums in our DFT code (97 atoms): 400 s on 16 vCPUs (AMD EPYC)."]}